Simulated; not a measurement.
{"formula": "CdTlSb", "space_group": "Pnma", "property": "electric field gradients and quadrupole couplings", "method": {"name": "r²SCAN+rVV10", "program": "dft", "known_error": "These runs use's own PAW data, which differ from the ground state's."}, "notes": ["The gradients are for atoms at rest. Vzz is the tensor's principal value of largest size. A coupling is the size of eQVzz/h, for the isotope's tabulated quadrupole moment Q (Stone, IAEA, INDC(NDS)-0833, 2021).", "Spin–orbit coupling is left out, which can move the gradients at and beside Tl and Sb. In our tests it moved some heavy elements' by next to nothing, and Bi's in Bi₂Se₃ by over half.", "We haven't compared a gradient at Tl with measurement, so the known error doesn't cover it."], "caution": "Some of these results are doubtful; see the notes after them.", "structure": {"cell": {"a": 8.481, "b": 4.897, "c": 8.288}, "sites": [["Cd", "4c", 0.157, 0.25, 0.0884], ["Tl", "4c", 0.0051, 0.25, 0.6743], ["Sb", "4c", 0.3022, 0.25, 0.4027]], "relaxed_in": "r²SCAN+rVV10", "starting_structure": "a measured one from the Crystallography Open Database"}, "values": {"sites": {"Cd": {"Vzz_1e21_V_per_m2": 3.74, "asymmetry": 0.49}, "Tl": {"Vzz_1e21_V_per_m2": 4.12, "asymmetry": 0.82}, "Sb": {"Vzz_1e21_V_per_m2": -2.3, "asymmetry": 0.13, "Vzz_axis": "along a (towards a neighbouring Cd)", "isotope": "121Sb", "quadrupole_coupling_size_MHz": 30.2, "highest_NQR_line_MHz": 9.02}}}, "ground_state": {"method": "r²SCAN+rVV10", "program": "dft", "energy_above_hull_meV_per_atom": 0, "magnetic_order": "none"}, "notes_on_the_results": {"notes": ["Among the atoms of Sb, Vzz lies along 2 different directions.", "By Löwdin's projections in the DFT code, Sb's p orbital along the axis of Vzz holds 1.33 electrons, and the two across it 1.34 each on average. These counts move charge from anions to cations, so they compare only between sites with like neighbours, and to about 0.03 electron. In our tests an imbalance of under 0.2 electron followed the gradient poorly.", "At Cd and Tl, a coarser mesh of k-points may change the gradient by up to a quarter, or by 0.04 × 10²¹ V/m² where it is small.", "Where the asymmetry is near 1, Vzz's sign and axis say little.", "The remaining notes are on the crystal's structure and ground state.", "The ground state's bands, in r²SCAN+rVV10, touch or overlap only slightly, and that functional can close a real gap."]}, "run_times": {"this_property": ["r²SCAN+rVV10 single point with electric field gradients (12 atoms, 576 k-points): 2.2 min on 4 vCPUs (Intel Xeon).", "r²SCAN+rVV10 single point with electric field gradients on a coarser k-mesh as a check (12 atoms, 250 k-points): 80 s on 4 vCPUs (Intel Xeon).", "r²SCAN+rVV10 single point (12 atoms, 128 k-points): 30 s on 4 vCPUs (AMD EPYC).", "Together these used 16 vCPU-minutes."]}}